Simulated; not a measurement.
{"material": "perovskite CaTiO₃, stress-free", "wanted": "its permittivity, soft modes and gap, as a capacitor's dielectric", "series": ["perovskite ATiO₃, stress-free: A changes", "perovskite CaMO₃, stress-free: M changes"], "method": "Plane-wave PAW DFT in VASP 6.6.1 (a patched build, r10), at 0 K and without spin, in a neutral periodic cell, Ca₄Ti₄O₁₂. It has a cutoff of 600 eV, mostly the GW potentials, a correction for Pulay stress, and 16 k-points, moved a quarter of a step off Γ. The learned potential PET-MAD searched for distortions from 34 shaken starts, and PBEsol relaxed its lowest minimum. Each functional relaxed the atoms and the lattice itself, and went on downhill wherever a vibration at Γ was unstable, alone or with a strain, whose stiffness was taken from the learned potential. So only distortions with this cell's period were tried. Force constants are by central differences: along all 57 directions in PBEsol, and along the soft and polar ones (10 in r²SCAN+rVV10 and 11 in the LDA) in the others, with PBEsol's between the rest. Optical permittivities and Born charges are by perturbation theory, which VASP doesn't have for meta-GGAs. So each permittivity that is labelled r²SCAN+rVV10 has that functional's structure and forces, but PBEsol's optical part and Born charges on that structure. For fields of 1 MV/cm, the atoms are relaxed at fixed strain under the field's forces on their zero-field Born charges, with the symmetry that the field leaves. Gaps are on a finer mesh through Γ. A hybrid's is for the r²SCAN+rVV10 structure, as PBEsol's gap there plus the hybrid's change from it on a coarse mesh. The dielectric-dependent hybrid is PBE0 with its share of exact exchange set to 1 over PBEsol's mean optical permittivity there.", "definitions": "Permittivities are relative and at fixed strain, for one domain with classical ions at 0 K, and have no part from moving walls, hopping defects or carriers. a, b and c are the conventional axes of the ideal perovskite structure, as this cell deforms them. Where it shears them, values along a, b and c are along the three perpendicular directions that lie nearest to them. A mean is a third of the trace. A numerical range is for every force constant being 0.1 eV/Å² stiffer or softer, and a permittivity is given as over a value where a direction that carries a dipole is too flat to resolve. The permittivity between two fields is the change in electric displacement over the change in field, each applied to the relaxed cell. An axis's soft mode is the lowest transverse vibration that gives at least a tenth of the ions' permittivity along it, or else the one that gives most. Where several give about a tenth, a slight change in the forces can change which that is. A negative frequency is an imaginary one. A polar distortion is one that allows a polarisation which the ions on their ideal sites wouldn't, and may be only a dopant's off-centring. Shifts are from the nearest ideal sites, less the anions' mean shift. Their polarisation has no part from the electrons, and includes that of the atoms that move around a dopant or vacancy, which isn't ferroelectricity. Space groups hold within 0.012 Å, and coordinations are Hoppe's effective ones. A cell's framework is the bonds of the cations on Ti's sites, up to 1.3 times each one's mean length. The cell counts as its phase while it keeps most of the ideal framework's bonds, gains few others, and keeps roughly its shape, so it may be tilted, distorted, or rebuilt around a dopant.", "known_errors": ["Against measurements, where the first method is judged by marks that were set beforehand. In these checks alone, a cell with any polar distortion counts as having a 1/ε of 0, since none of the measured crystals is ferroelectric.", "1/ε of titanates and KTaO₃ at room temperature, in r²SCAN+rVV10, PBEsol and the LDA: 5 values are off by a mean 46%, 61% and 32%, or with signs −43%, −61% and −12% (mark 20%). That misses. Scored again afterwards, with each polar cell's own permittivity: 5 values are off by a mean 36%, 42% and 32%, or with signs −33%, −41% and −12%.", "1/ε of rutile, titanates and BaZrO₃ under 50 K, in r²SCAN+rVV10, PBEsol and the LDA: 6 values are off by a mean 32%, 49% and 31%, or with signs −27%, −49% and −2.7% (mark 20%). That misses.", "1/ε between undoped oxides or their axes, in r²SCAN+rVV10, PBEsol and the LDA: 20 changes are off by 23%, 24% and 26% of their mean size (mark 50%); the sign is right in 20, 20 and 20 of 20 (mark 80%). That passes. Scored again afterwards, with each polar cell's own permittivity: 20 changes are off by 24%, 26% and 26% of their mean size; the sign is right in 20, 19 and 20 of 20.", "Whether a crystal, alloy or strained film is ferroelectric when cold, in r²SCAN+rVV10, PBEsol and the LDA: it's right in 17, 15 and 17 of 19 (mark 80%). That passes.", "SrTiO₃'s permittivity between ±1 MV/cm at room temperature, from a fit that is probably extrapolated, and which of two directions in rutile a field lowers more, in r²SCAN+rVV10, PBEsol and the LDA: 1 value is off by 39%, 54% and 17%, or with signs 39%, 54% and 17% (mark 30%); the sign is right in 1, 1 and 1 of 1 (mark 100%). That misses.", "Undoped oxides' soft modes at room temperature, in r²SCAN+rVV10, PBEsol and the LDA: 11 values are off by a mean 17%, 27% and 15%, or with signs −14%, −27% and −9% (mark 15%). That misses.", "Undoped oxides' lattice constants at room temperature, in r²SCAN+rVV10, PBEsol and the LDA: 12 values are off by a mean 0.2%, 0.3% and 1.2%, or with signs −0.2%, −0.3% and −1.2% (mark 0.5%). That passes.", "Undoped oxides' optical permittivity, which for the first method is PBEsol's on its structure, in r²SCAN+rVV10, PBEsol and the LDA: 7 values are off by a mean 15%, 16% and 15%, or with signs 15%, 16% and 15% (mark 10%). That misses.", "Undoped oxides' gaps, mostly optical ones, in HSE06, the dielectric-dependent hybrid, r²SCAN+rVV10, PBEsol and the LDA: 18 values are off by a mean 8%, 6%, 29%, 42% and 40%, or with signs −2.6%, 3.0%, −29%, −42% and −40% (mark 10%); 11 changes are off by 38%, 20%, 38%, 48% and 43% of their mean size (mark 50%); the sign is right in 10, 11, 10, 9 and 10 of 11 (mark 80%). That passes.", "Undoped CaTiO₃'s permittivity in r²SCAN+rVV10 is about 290 to 590 along its axes, against a measured 170 at room temperature (quoted by Železný and others).", "A ferroelectric cell's permittivity is that of one frozen domain. So a dopant or strain that makes it more polar can lower it here, and yet raise it at room temperature, by bringing the Curie point nearer. No such permittivity has a check against measurements.", "A finer k-mesh moved a soft mode's force constant by up to 0.1 eV/Å² in rutile, anatase and SrTiO₃, which is about 3% of a permittivity of 100, and 30% of one of 1,000. Equivalent axes can differ by as much. Four cases were repeated whole on finer meshes, which moved their gaps by under 1%.", "In the first 63 repeats in Quantum ESPRESSO, with other potentials, PBEsol's 1/ε differed by a median 3%. Soft crystals differed more: KTaO₃'s permittivity was about 330 here and 2,500 there, and BaO's 109 and 75.", "The learned potential slightly favours polar forms. Of the first 135 cells that were searched again from another seed, two ended lower, by 1 and 4 meV per formula unit. "], "doubts": ["Some of these results are doubtful; see the notes after them."], "static_permittivity_along_a_b_c": {"r²SCAN+rVV10": [590, 590, 287], "LDA": [213, 213, 155]}, "mean_static_permittivity": {"r²SCAN+rVV10": 491, "LDA": 194}, "principal_static_permittivities": {"r²SCAN+rVV10": [287, 481, 710], "LDA": [155, 187, 239]}, "optical_permittivity_along_a_b_c": {"LDA": [6.34, 6.34, 6.3]}, "its_share_of_the_ions'_permittivity": {"r²SCAN+rVV10": [0.59, 0.59, 0.58], "LDA": [0.52, 0.52, 0.36]}, "gap_eV": {"r²SCAN+rVV10": 2.84, "LDA": 2.42, "HSE06": 3.97, "dielectric-dependent hybrid": 3.86}, "dielectric-dependent_hybrid's_share_of_exact_exchange": 0.158, "space_group": {"r²SCAN+rVV10": "Pnma", "PBEsol": "Pnma", "LDA": "Pnma"}, "a_b_c_A": {"r²SCAN+rVV10": [3.813, 3.813, 3.802], "LDA": [3.772, 3.772, 3.757]}, "angles_deg": {"r²SCAN+rVV10": [90.0, 90.0, 90.9], "LDA": [90.0, 90.0, 91.2]}, "volume_per_formula_unit_A3": {"r²SCAN+rVV10": 55.25, "LDA": 53.45}, "mean_polar_shift_of_Ti_along_a_b_c_A": {"r²SCAN+rVV10": [0.0, 0.0, 0.0], "LDA": [0.0, 0.0, 0.0]}, "mean_angle_at_the_anions_that_join_octahedra_deg": {"r²SCAN+rVV10": 154.3, "LDA": 153.0}, "what_explains_them_in_r²SCAN+rVV10": {"by_element": {"Ca": {"mean_bond_A": 2.462, "shortest_bond_A": 2.33, "coordination": 7.7, "largest_shift_A": 0.23}, "Ti": {"mean_bond_A": 1.953, "shortest_bond_A": 1.948, "coordination": 6.0, "largest_shift_A": 0.0}, "O": {"largest_shift_A": 0.44}}, "framework's_bonds": {"ideal": 24, "lost": 0, "new": 0}, "valence_edge": {"over_the_mean_potential_at_the_oxygen_cores_eV": 121.85, "elements'_shares": {"O": 0.96}}, "conduction_edge": {"over_the_mean_potential_at_the_oxygen_cores_eV": 124.69, "elements'_shares": {"Ti": 0.94, "O": 0.05}}}, "second_code": {"method": "PBEsol in Quantum ESPRESSO 7.5, with PseudoDojo's norm-conserving potentials at 100 Ry, on VASP's PBEsol structure and k-points. It has its own optical permittivity, Born charges and forces, with the ions free only along VASP's responses to fields. A negative inverse means that this structure is unstable there.", "1000_over_each_principal_static_permittivity": {"VASP": [0.1, 1.3, 2.0], "Quantum ESPRESSO": [0.5, 1.7, 2.7]}, "mean_optical_permittivity": {"VASP": 6.31, "Quantum ESPRESSO": 6.23}, "its_pressure_less_VASP's_GPa": -0.4}, "wholly_in_r²SCAN+rVV10": {"method": "The same structure and force constants, with r²SCAN+rVV10's own optical permittivity and Born charges, from finite fields on a k-mesh of their own. In tests in PBEsol, such meshes made the optical permittivity 2 to 3% too low.", "static_permittivity_along_a_b_c": [560, 560, 274], "optical_permittivity_along_a_b_c": [5.61, 5.61, 5.57]}, "r²SCAN+rVV10_structure": {"cell_A": [[3.781, 3.781, 0.0], [3.844, -3.844, 0.0], [0.0, 0.0, -7.603]], "fractional_positions": {"Ca": "0.0087 0.0422 0.5000; 0.9913 0.9578 0.0000; 0.4913 0.5422 0.5000; 0.5087 0.4578 0.0000", "Ti": "0.0000 0.5000 0.7500; 0.0000 0.5000 0.2500; 0.5000 0.0000 0.7500; 0.5000 0.0000 0.2500", "O": "0.9225 0.4810 0.5000; 0.0775 0.5190 0.0000; 0.2912 0.2905 0.7094; 0.5775 0.9810 0.5000; 0.2912 0.2905 0.2906; 0.4225 0.0190 0.0000; 0.2088 0.7905 0.7094; 0.2088 0.7905 0.2906; 0.7912 0.2095 0.7906; 0.7088 0.7095 0.7906; 0.7912 0.2095 0.2094; 0.7088 0.7095 0.2094"}}, "notes_on_the_results": {"doubts": ["In r²SCAN+rVV10 and PBEsol a vibration that carries a dipole is so soft that the static permittivity along b (the most polarisable axis in PBEsol) is uncertain by more than 20%.", "The functionals differ more than twofold on the static permittivity along b (the most polarisable axis in PBEsol).", "The two codes differ by over 25% on a principal 1/ε, though in VASP one direction is too flat to resolve.", "In PBEsol a vibration is so flat that the space group, and the directions of any tilts or polarisation, aren't settled."]}, "run_times": ["a search with the learned potential PET-MAD, 4 runs (10 to 20 atoms): 27 to 128 s each on 16 vCPUs (AMD EPYC).", "PBEsol permittivity and Born charges by perturbation theory in Quantum ESPRESSO (20 atoms): 1,868 s on 16 vCPUs (AMD EPYC).", "PBEsol forces on displaced atoms in Quantum ESPRESSO, 3 runs (20 atoms): 338 to 466 s each on 16 vCPUs (AMD EPYC, Intel Xeon)."]}